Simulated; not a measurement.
{"kind": "a ferroelectric domain wall in a random alloy", "material": "Hf₀.₉₆₄Si₀.₀₃₆O₂", "phase": "the polar orthorhombic phase (Pca2₁), with its long axis a, its polar and spacer layers of oxygen stacked along b, and its polar axis c. Its non-polar parent is taken as the cubic fluorite", "condition": "on its own relaxed lattice", "wall": "180° wall on (010), with the tetragonal pattern reversed and the polar layers in register, which is locally Pbca", "domains": "B is A under the operation (a,b,−c) about a cation's site of the cubic fluorite. The tetragonal pattern is the oxygen columns' alternating shift along a.", "route": "As the wall moves, each oxygen stays within its own tetrahedron of cations.", "method": "Plane-wave PAW DFT at 0 K, with no applied field and no zero-point energy, in our DFT code, whose builds are named with the runs below. The main method is r²SCAN+rVV10, on whose forces the structures were relaxed. The periodic cell has 168 sites and two walls, and is 35 Å long. It holds one random arrangement (number 1), with the guests spread evenly over the planes, and its lattice is the single domain's, relaxed in the host's shape. The wall's energy is the mean of four walls, from two cells in which the domains have changed places, so that the alloy's local preference for either domain cancels. One wall was then put at four places, 5.0 Å apart, which climbing elastic bands join. The learned potential PET-MAD proposed starts and steps. It relaxed 6 shaken copies of each single domain, 11 of each place of the wall and several starting paths for each band, and DFT tried the lowest. A copy of a single domain in which a row had reversed wasn't counted, though in a rich alloy one can be lower. The values in r²SCAN, PBEsol, LDA and HSE06 are single points on the main method's structures, stretched as each one's lattice of the pure host is, which tend to agree better than separate relaxations would. In a rich alloy the pure host's stretch leaves the other methods under stress. VASP 6.6.1 repeated the main method's points, with its own PAW potentials at 600 eV. Our DFT code's energies are on a shifted 2×2×1 k-mesh, at a cutoff of 540 eV (510 in HSE06). Its search for lower electronic states was on for each of those points, which were closed shells, without spin.", "numerical_checks": "One arrangement in a small cell is only a sample. Along one series of AlScN the wall's energy strayed from a smooth trend by up to about 20%. Barriers hold only for the cell that is named, since in AlN eight lone defects' effects on one changed by 100% of their mean size, on average, in a cell of twice the area.", "series": ["The 180° wall on (010), with the tetragonal pattern reversed and the polar layers in register, which is locally Pbca, moving so that each oxygen stays within its own tetrahedron of cations, in HfO₂ alloyed with Si, in arrangement 1, changing the share of its Hf that is replaced", "The 180° wall on (010), with the tetragonal pattern reversed and the polar layers in register, which is locally Pbca, moving so that each oxygen stays within its own tetrahedron of cations, in HfO₂ with about 4% of its Hf replaced, in arrangement 1, changing the guests"], "lab_check": "No measured wall energy, barrier or binding energy was found for HfO₂ or ZrO₂, so these values are unchecked. Of the first twelve 180° walls calculated in Hf₀.₅Zr₀.₅O₂, the main method's lowest is the one that is locally Pbca, which is the one that has been imaged (PMC8814215). That is a weak test, since earlier calculations agree. A preprint's line scans find more La at two of HfO₂'s walls than in the domains (arXiv:2603.15041), and our mark, set beforehand, was that La paired with a vacancy binds by over 0.05 eV at more than half of the walls. It does so at four of the six that were calculated, one of them by only 0.07 eV, and the other two give no binding, since the vacancy hops. That too is weak, as it tests only a sign, and our rule for telling a hop was settled after those runs.", "wall_energy_mJ_per_m2": {"r²SCAN+rVV10": -18, "r²SCAN": -3, "PBEsol": -18, "LDA": -31, "HSE06": 4, "r²SCAN+rVV10 in VASP": -20}, "mean_barrier_of_the_three_steps_in_both_directions_mJ_per_m2": {"r²SCAN+rVV10": 521, "r²SCAN": 491, "PBEsol": 461, "LDA": 489, "HSE06": 451, "r²SCAN+rVV10 in VASP": 523}, "agreement": "The methods include one that is about zero for the wall's energy, and span 113% of the largest value. The methods agree on the sign of the mean barrier to one step of the wall, and span 13% of the largest value.", "frame": "The wall lies in the xy plane, with the domain A above it and B below, and a step moves it upwards, so that B grows. From the non-polar parent, A's cations are shifted against its anions towards +x, and B's towards −x, and at a 90° wall both towards +z as well. A row is a line of atoms along x.", "steps": [{"band": 1, "cations_beside_the_oxygens_that_move": {"Hf": 8}, "barrier_upwards_and_downwards_eV": {"r²SCAN+rVV10": [1.619, 1.945], "r²SCAN": [1.461, 1.839], "PBEsol": [1.393, 1.74], "LDA": [1.532, 1.832], "HSE06": [1.3, 1.719], "r²SCAN+rVV10 in VASP": [1.631, 1.952]}}, {"band": 2, "cations_beside_the_oxygens_that_move": {"Hf": 7, "Si": 1}, "barrier_upwards_and_downwards_eV": {"r²SCAN+rVV10": [1.858, 1.478], "r²SCAN": [1.722, 1.386], "PBEsol": [1.718, 1.257], "LDA": [1.845, 1.326], "HSE06": [1.619, 1.278], "r²SCAN+rVV10 in VASP": [1.855, 1.489]}}, {"band": 3, "cations_beside_the_oxygens_that_move": {"Hf": 8}, "barrier_upwards_and_downwards_eV": {"r²SCAN+rVV10": [1.486, 1.92], "r²SCAN": [1.473, 1.888], "PBEsol": [1.265, 1.748], "LDA": [1.222, 1.736], "HSE06": [1.324, 1.744], "r²SCAN+rVV10 in VASP": [1.505, 1.92]}}], "in_r²SCAN+rVV10": {"lattice_Å": {"a": 5.254, "b": 4.997, "c": 5.032}, "shift_between_the_domains_as_a_share_of_the_pure_host's": 0.924, "wall's_area_in_the_cell_Å2": 52.9, "pure_host's_wall_energy_mJ_per_m2": -39, "bonds_and_charges": {"about": "An ion's neighbours are the counter-ions within 1.27 times the mean of its three shortest bonds.", "in_a_single_domain": {"O": {"least_and_most_Bader_charge": [-1.52, -1.29]}, "Hf": {"ions_by_number_of_neighbours": {"6": 4, "7": 50}, "shortest_mean_longest_bond_Å": [1.964, 2.142, 2.432], "least_and_most_Bader_charge": [2.72, 2.74]}, "Si": {"ions_by_number_of_neighbours": {"6": 2}, "shortest_mean_longest_bond_Å": [1.737, 1.865, 2.203], "least_and_most_Bader_charge": [3.29, 3.29]}}, "within_2.9_Å_of_the_walls": {"O": {"least_and_most_Bader_charge": [-1.52, -1.34]}, "Hf": {"ions_by_number_of_neighbours": {"7": 16}, "shortest_mean_longest_bond_Å": [1.99, 2.144, 2.302], "least_and_most_Bader_charge": [2.73, 2.74]}}}}, "gap_on_the_k-mesh,_which_misses_Γ,_in_a_single_domain_and_with_the_walls_eV": {"r²SCAN+rVV10": [4.92, 4.86], "HSE06": [6.04, 5.98]}, "structure_in_r²SCAN+rVV10": {"about": "The atoms within 2.9 Å of the plane where the domains were joined, in Å.", "cell": [[5.032, 5.254, 0.0], [-5.032, 5.254, 0.0], [-0.016, 0.005, 34.899]], "atoms": ["O 1.765 0.692 -2.138", "O -0.725 7.184 -2.102", "O 1.750 3.327 -2.811", "O 4.314 4.503 -2.774", "O 1.781 5.922 -2.146", "O -0.791 1.861 -2.214", "O -0.727 4.548 -2.852", "Hf -0.069 0.161 -1.125", "Hf 2.468 2.430 -1.150", "Hf -0.040 5.405 -1.170", "Hf -2.583 2.414 -1.178", "O 1.202 1.362 0.210", "O -1.313 6.489 0.236", "O 1.175 3.857 -0.197", "O 3.655 3.980 -0.099", "O 1.211 6.614 0.219", "O -1.318 1.264 0.208", "O -3.875 3.859 -0.248", "O -1.347 3.968 -0.246", "Hf -0.073 2.810 1.151", "Hf -2.615 5.054 1.111", "Hf -0.103 8.037 1.154", "Hf 2.413 5.064 1.235", "O 0.728 2.031 2.869", "O -2.100 6.018 2.857", "O 0.534 4.636 2.085", "O 3.045 3.252 2.392", "O 0.706 7.225 2.781", "O -1.820 0.722 2.830", "O -4.456 4.571 2.063", "O -1.870 3.376 2.141"]}, "run_times": ["r²SCAN+rVV10 relaxation of the unit cell in our DFT code, with starts or steps proposed by the learned potential PET-MAD, and its Berry phases (12 atoms): 73 s on 8 vCPUs (AMD EPYC).", "r²SCAN+rVV10 relaxations and elastic bands of a clean wall in our DFT code, with starts or steps proposed by the learned potential PET-MAD and a rough term for long-range fields (84 atoms): 2,185 s on 16 vCPUs (AMD EPYC).", "r²SCAN+rVV10 single points in our DFT code, with a search for lower electronic states, 2 runs (84 to 168 atoms): 265 to 1,868 s each on 16 vCPUs (AMD EPYC, Intel Xeon).", "r²SCAN+rVV10 relaxations of the alloy's two single domains, in our DFT code, with starts or steps proposed by the learned potential PET-MAD (168 atoms): 1,714 s on 16 vCPUs (Intel Xeon).", "r²SCAN+rVV10 relaxations of the alloy with the wall at one place, in our DFT code, with starts or steps proposed by the learned potential PET-MAD, 5 runs (168 atoms): 304 to 938 s each on 16 vCPUs (AMD EPYC 9755, Intel Xeon).", "r²SCAN+rVV10 elastic bands of one step of the wall, in our DFT code, with starts or steps proposed by the learned potential PET-MAD, 3 runs (168 atoms): 2,354 to 8,141 s each on 16 vCPUs (AMD EPYC, Intel Xeon).", "r²SCAN relaxation of the unit cell in our DFT code, with starts or steps proposed by the learned potential PET-MAD, and its Berry phases (12 atoms): 61 s on 8 vCPUs (AMD EPYC).", "r²SCAN single points in our DFT code, with a search for lower electronic states (168 atoms): 1,783 s on 16 vCPUs (AMD EPYC).", "PBEsol relaxation of the unit cell in our DFT code, with starts or steps proposed by the learned potential PET-MAD, and its Berry phases (12 atoms): 63 s on 8 vCPUs (AMD EPYC).", "PBEsol single points in our DFT code, with a search for lower electronic states (168 atoms): 611 s on 16 vCPUs (AMD EPYC).", "LDA relaxation of the unit cell in our DFT code, with starts or steps proposed by the learned potential PET-MAD, and its Berry phases (12 atoms): 55 s on 8 vCPUs (AMD EPYC).", "LDA single points in our DFT code, with a search for lower electronic states (168 atoms): 574 s on 16 vCPUs (Intel Xeon).", "HSE06 relaxation of the unit cell in our DFT code, with starts or steps proposed by the learned potential PET-MAD (12 atoms): 63 s on 8 vCPUs (AMD EPYC).", "HSE06 single points in our DFT code, with a search for lower electronic states (168 atoms): 220 s on one H100."]}